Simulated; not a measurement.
{"formula": "FePdF6", "space_group": "R-3", "property": "dielectric response", "method": {"name": "r²SCAN+U (U = 2.5 eV on Fe) finite displacements for the vibrations and the Born charges, by forces and Berry phases, and HSE06 perturbation theory for the electronic permittivity, at 0 K, in its magnetic order and averaged over that order's domains", "program": "dft", "known_error": "In our tests of this method on magnetic insulators in which HSE06 gave a value, most of them with a U, the electronic permittivity was typically 5% from the measured one (12 crystals, whose mean errors reached 10%), and the static one typically 7% (15, many measured at room temperature, whose mean errors reached 21%), but no tested crystal had a moment on a 4d or 5d metal."}, "notes": ["Perturbation theory here doesn't take r²SCAN with spin, so the electronic permittivity is HSE06's, on the same structure.", "The indices and the reflectance, at normal incidence, hold well below the gap and above the vibrations, and the polarisability is by Clausius and Mossotti's relation. A single permittivity is a mean over directions, and the single index and the reflectance follow from the mean electronic permittivity. The principal indices are listed lowest first, and the birefringence is their spread.", "Tensors have x along a and y in the plane of a and b, and a Born tensor is that of the atom at its site's listed position, with a row for each direction of the field.", "The listed frequencies are harmonic, at Γ and transverse, with each degenerate set given once. Stability away from Γ wasn't calculated.", "The remaining notes are on the crystal's structure and ground state.", "r²SCAN+U can choose the wrong magnetic order, or give one to a crystal that really has none."], "caution": "Some of these results are doubtful; see the notes after them.", "structure": {"cell": {"a": 5.029, "c": 13.822}, "sites": [["Fe", "3a", 0, 0, 0], ["Pd", "3b", 0, 0, 0.5], ["F", "18f", 0.0077, 0.3644, 0.7478]], "relaxed_in": "r²SCAN+U (U = 2.5 eV on Fe)", "starting_structure": "a calculated one, made by putting other elements into a structure from the Materials Project or the Crystallography Open Database and relaxing it with the learned potential PET-OMat"}, "values": {"static_permittivity": 6.86, "electronic_permittivity": 3.23, "ionic_permittivity": 3.62, "refractive_index": 1.8, "principal_refractive_indices": [1.777, 1.777, 1.842], "birefringence": 0.065, "reflectance_below_the_gap": 0.081, "electronic_polarisability_Å3_per_formula_unit": 10.3, "static_permittivity_tensor": [[6.5, 0, 0], [0, 6.5, 0], [0, 0, 7.58]], "electronic_permittivity_tensor": [[3.16, 0, 0], [0, 3.16, 0], [0, 0, 3.39]], "born_charges_e": [{"site": "Fe", "mean": 4.23, "tensor": [[4.06, 0.83, 0], [-0.83, 4.06, 0], [0, 0, 4.58]]}, {"site": "Pd", "mean": 3.05, "tensor": [[2.97, -0.46, 0], [0.46, 2.97, 0], [0, 0, 3.22]]}, {"site": "F", "mean": -1.21, "tensor": [[-1.47, -0.53, 0.86], [-0.4, -0.87, 0.47], [0.85, 0.49, -1.3]]}], "infrared_active_frequencies_cm-1": [182, 216, 219, 224, 370, 376, 497, 504], "permittivity_that_each_adds": [0.22, 0.09, 0.57, 0.55, 0.44, 0.06, 0.7, 1.0], "other_optical_frequencies_cm-1": [140, 240, 255, 288, 390, 577], "highest_polar_longitudinal_frequency_cm-1": 646}, "ground_state": {"method": "r²SCAN+U", "program": "dft", "energy_above_hull_meV_per_atom": 45, "magnetic_order": "ferrimagnetic", "kind_of_order_is_decided_in_this_method": false}, "notes_on_the_results": {"notes": ["Of the 3.62 that the ions add to the mean permittivity, 1.00 comes from the vibration at 504 cm⁻¹ (kinetic energy 85% F and 10% Pd), 0.70 from that at 497 cm⁻¹ (83% F and 12% Pd) and 0.57 from that at 219 cm⁻¹ (39% Fe, 35% F and 26% Pd). The lowest vibration that adds 0.1 or more is at 182 cm⁻¹ (95% F), and adds 0.22. The polar vibrations' mean frequency, weighted by what each adds and taken over inverse squares, is 295 cm⁻¹.", "The lowest optical vibration's kinetic energy is 100% F, and the highest one's 100% F.", "Where the gap without exact exchange is narrow or closed, as it is here, HSE06's electronic permittivity can be far off.", "The structure's symmetry forbids piezoelectricity.", "For comparison, the crystal was relaxed again and calculated wholly in PBEsol, with a U of 3.5 eV on Fe and 3.5 eV on Pd. Its volume there is 1.6% larger. Its gap on the k-mesh is then 0.93 eV. That gives a mean electronic permittivity of 4.23 and a static one of 7.99, with the lowest vibration at 127 cm⁻¹. That relaxation, and any run in PBEsol with phonons or Berry phases, count in this record's times, but not in its values.", "The remaining notes are on the crystal's structure and ground state.", "The magnetic order is undecided, since the states that were compared may fill their orbitals differently.", "A distortion to a lower symmetry strains the crystal by up to 2.6% and shifts atoms by up to 0.08 Å, which is averaged out in the structure that is given.", "The crystal has moments on Pd, which has no U, and in our tests on such compounds the gap in r²SCAN+U was typically a third of HSE06's."]}, "run_times": {"this_property": ["r²SCAN+U finite-difference Γ-point phonons with their ground state (8 atoms, 432 k-points, spin-polarised): 7.8 min on 16 vCPUs (Intel Xeon).", "r²SCAN+U single point with Berry-phase polarisation, 25 runs (8 atoms, 448 k-points, spin-polarised): 16 to 40 s each on 16 vCPUs (Intel Xeon), summing to 10 min.", "HSE06 single point (8 atoms, 100 k-points, spin-polarised): 29 s on 16 vCPUs (Intel Xeon).", "HSE06 DFPT permittivity and Born charges with their ground state (8 atoms, 100 k-points, further k-points of its own for the field's response, spin-polarised): 4.2 min on 32 vCPUs (Intel Xeon).", "PBEsol+U single point, 4 runs (16 atoms, spin-polarised): from 10 s (24 k-points, light settings) to 20 s (48 k-points) on 4 vCPUs (Intel Xeon), summing to 59 s.", "PBEsol+U single point, 3 runs (spin-polarised): from 18 s (8 atoms, 392 k-points) to 34 s (16 atoms, 192 k-points) on 16 vCPUs (Intel Xeon), summing to 80 s.", "PBEsol+U search for the lowest filling of the orbitals, 2 runs (16 atoms, 18 k-points, spin-polarised, light settings): 11 to 13 s each on 4 vCPUs (Intel Xeon).", "PBEsol+U relaxation (16 atoms, 96 k-points, spin-polarised, 8 steps): 25 s on 16 vCPUs (Intel Xeon).", "PBEsol+U single point with band energies, 3 runs (8 atoms, 392 k-points, spin-polarised): from 14 s (bands at 30 k-points) to 22 s (bands at 658 k-points) on 16 vCPUs (Intel Xeon), summing to 51 s.", "PBEsol+U DFPT Γ-point phonons, permittivity and Born charges with their ground state (8 atoms, 6×6×6 k-mesh, further k-points of its own for the field's response, spin-polarised): 1.7 min on 16 vCPUs (Intel Xeon).", "Together these used 8.3 vCPU-hours."]}}